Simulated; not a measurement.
{"formula": "Co3Se2S2", "space_group": "C2/m", "property": "electric field gradients and quadrupole couplings", "method": {"name": "r²SCAN", "program": "dft", "known_error": "In our tests on 74 crystals, none a known magnet or with a U, 83 quadrupole couplings lay typically 10% from the measured ones, but small ones can be far off, and in four salts with nearly degenerate d orbitals Fe's Mössbauer splittings were mostly 1.6 to 3 times too large."}, "notes": ["The gradients are for atoms at rest. Vzz is the tensor's principal value of largest size. A coupling is the size of eQVzz/h, for the isotope's tabulated quadrupole moment Q (Stone, IAEA, INDC(NDS)-0833, 2021). A site's number counts its element's sites in the structure's order.", "The gradients are those of the magnetic state, whose order, uneven filling of the orbitals or slight distortion can give a site a gradient or an asymmetry that the structure's symmetry forbids. Where it makes a site's atoms differ, the largest is given. An NQR line leaves out the hyperfine field of that order, which would split it.", "The remaining notes are on the crystal's structure and ground state.", "r²SCAN can give a metal moments that are too large, or that the real one lacks, and can choose the wrong order."], "caution": "Some of these results are doubtful; see the notes after them.", "structure": {"cell": {"a": 11.864, "b": 3.479, "c": 5.986, "beta": 115.72}, "sites": [["Co", "2a", 0, 0, 0], ["Co", "4i", 0.2579, 0, 0.2373], ["Se", "4i", 0.365, 0, 0.689], ["S", "4i", 0.1409, 0, 0.8278]], "relaxed_in": "r²SCAN", "starting_structure": "a calculated one from the Alexandria database"}, "values": {"sites": {"Co1": {"Vzz_1e21_V_per_m2": 7.51, "asymmetry": 0.33, "Vzz_axis": "at 67° to its shortest bond (to S)", "isotope": "59Co", "quadrupole_coupling_size_MHz": 76.2, "highest_NQR_line_MHz": 16.2}, "Co2": {"Vzz_1e21_V_per_m2": 2.17, "asymmetry": 0.29, "Vzz_axis": "at 48° to its shortest bond (to S)", "isotope": "59Co", "quadrupole_coupling_size_MHz": 22.0, "highest_NQR_line_MHz": 4.68}, "Se": {"Vzz_1e21_V_per_m2": -4.46, "asymmetry": 0.7}, "S": {"Vzz_1e21_V_per_m2": 1.81, "asymmetry": 0.12, "isotope": "33S", "quadrupole_coupling_size_MHz": 3.04, "highest_NQR_line_MHz": 1.52}}}, "ground_state": {"method": "r²SCAN", "program": "dft", "energy_above_hull_meV_per_atom": 52, "magnetic_order": "antiferromagnetic"}, "notes_on_the_results": {"notes": ["By Löwdin's projections, Co1's d orbitals hold 7.63 electrons, and dxy + dx²−y² − (dxz + dyz)/2 − dz² is +0.28, with z along the axis of Vzz; Co2's d orbitals hold 7.81 electrons, and dxy + dx²−y² − (dxz + dyz)/2 − dz² is +0.01, with z along the axis of Vzz. These counts move charge from anions to cations, so they compare only between sites with like neighbours, and to about 0.03 electron. A positive imbalance makes Vzz more positive, but uneven p orbitals, which aren't counted, often outweigh it.", "At Se and S, a coarser mesh of k-points may change the gradient by up to a quarter, or by 0.04 × 10²¹ V/m² where it is small.", "The remaining notes are on the crystal's structure and ground state.", "The ground state's bands, in r²SCAN, touch or overlap only slightly, and that functional can close a real gap."]}, "run_times": {"this_property": ["r²SCAN single point with electric field gradients, 2 runs (14 atoms, spin-polarised): 35 s (392 k-points) and 1.8 min (891 k-points) on 16 vCPUs (AMD EPYC).", "r²SCAN single point (14 atoms, 480 k-points, spin-polarised): 56 s on 16 vCPUs (AMD EPYC).", "Together these used 53 vCPU-minutes."]}}